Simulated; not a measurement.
{"formula": "LaPtAu", "space_group": "C2/m", "property": "Mössbauer parameters", "of": {"nucleus": "197Au"}, "method": {"name": "r²SCAN", "program": "dft", "known_error": "Those of linear gold(I) were 11 to 38% too small, and those of square-planar gold(III) up to 1.9 mm/s off, most of all where the measured one is near zero."}, "notes": ["Spin–orbit coupling is left out, which can move the gradients at and beside Pt and Au. In our tests it moved some heavy elements' by next to nothing, and Bi's in Bi₂Se₃ by over half.", "The line was fitted to shifts from −1.47 to +2.45 mm/s, so one outside that range may be further off."], "caution": "The crystal's structure or ground state is in some doubt; see the notes after the results.", "structure": {"cell": {"a": 10.507, "b": 4.26, "c": 7.458, "beta": 124.69}, "sites": [["La", "4i", 0.0509, 0, 0.2997], ["Pt", "4i", 0.3485, 0, 0.3325], ["Au", "4i", 0.3372, 0, 0.922]], "relaxed_in": "r²SCAN", "starting_structure": "a calculated one from the Alexandria database"}, "values": {"sites": {"Au": {"isomer_shift_mm_per_s": null, "quadrupole_splitting_mm_per_s": 1.15, "Vzz_1e21_V_per_m2": 10.4, "asymmetry": 0.46, "Vzz_axis": "towards a neighbouring Pt"}}}, "ground_state": {"method": "r²SCAN", "program": "dft", "energy_above_hull_meV_per_atom": 19, "magnetic_order": "none"}, "notes_on_the_results": {"notes": ["The parameters are for atoms at rest. Velocities are for the γ ray of 77.3 keV. The splitting has the sign of eQVzz, for the ground level's tabulated quadrupole moment Q of +547 mb (Stone, IAEA, INDC(NDS)-0833, 2021).", "At Au the isomer shift comes out as +4.42 mm/s.", "By Löwdin's projections in the DFT code, Au's d orbitals hold 9.66 electrons, and dxy + dx²−y² − (dxz + dyz)/2 − dz² is −0.01, with z along the axis of Vzz. These counts move charge from anions to cations, so they compare only between sites with like neighbours, and to about 0.03 electron. A positive imbalance makes Vzz more positive, but uneven p orbitals, which aren't counted, often outweigh it.", "The isomer shift is against a source in Pt, from the density at the nucleus by a straight line that is fitted to the measured shifts of 12 sites. It misses those by nearly a fifth of their range, so the shift isn't given as a value.", "The remaining notes are on the crystal's structure and ground state.", "The crystal lies 19 meV per atom above another structure of this formula, one from our own calculations in space group Pnma."]}, "run_times": {"this_property": ["r²SCAN single point with electric field gradients (6 atoms, 3,200 k-points): 48 s on 16 vCPUs (Intel Xeon).", "r²SCAN single point with electric field gradients on a coarser k-mesh as a check (6 atoms, 1,350 k-points): 60 s on 4 vCPUs (Intel Xeon).", "r²SCAN single point (6 atoms, 672 k-points): 54 s on 4 vCPUs (Intel Xeon).", "Together these used 20 vCPU-minutes."]}}